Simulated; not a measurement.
{"formula": "CsY(SeO4)2", "space_group": "P-3m1", "property": "point defect", "of": {"defect": "interstitial Y"}, "method": {"name": "r²SCAN supercell at one k-point, searched from several starting structures in PBEsol, corrected for its size, and set against HSE06's band edges", "program": "VASP 6.6.1, with our DFT code for the band edges and the permittivity, and pydefect 0.10.1 for the correction"}, "notes": ["Charges from +3 to +1 were calculated, in a supercell of 48 atoms whose images lie 10.3 Å apart. There, at one mean-value k-point, away from Γ, VASP relaxed four defect structures with PBEsol, and then, with r²SCAN, the best at each charge that the defect held. A relaxation stops, often at its first step in the second functional, once it is predicted to gain under 4 meV more in the first or 8 meV in the second, and that gain is counted. One that runs out of steps may have up to 50 meV left. The size correction (after Kumagai and Oba) uses a static permittivity of 5.4 to 6.9 by axis.", "Only its likeliest places were calculated, so a lower one may have been missed.", "The remaining notes are on the crystal's structure and ground state.", "The gap in r²SCAN is typically 20 to 30% too narrow, by our tests."], "caution": "Some of these results are doubtful; see the notes after them.", "structure": {"cell": {"a": 5.701, "c": 8.629}, "sites": [["Cs", "1a", 0, 0, 0], ["Y", "1b", 0, 0, 0.5], ["Se", "2d", "1/3", "2/3", 0.2735], ["O", "2d", "1/3", "2/3", 0.0866], ["O", "6i", 0.1773, 0.8227, 0.3408]], "relaxed_in": "r²SCAN", "starting_structure": "a calculated one from the Open Quantum Materials Database"}, "values": {"stable_charges": null, "transition_levels": null, "formation_energy_with_fermi_level_at_valence_band_top_eV": null, "formation_energy_with_fermi_level_in_mid_gap_eV": null}, "ground_state": {"method": "r²SCAN", "program": "our DFT code", "energy_above_hull_meV_per_atom": 9, "magnetic_order": "none"}, "notes_on_the_results": {"notes": ["The perfect crystal gains by a distortion that a defect or a carrier set off in another calculation, so it is probably unstable at 0 K, and these numbers are for the undistorted form.", "The band edges are HSE06's, by our DFT code, 6.2 eV apart. Aligned by the mean electrostatic potential, HSE06's valence-band top lies 0.85 eV below r²SCAN's, and its conduction-band bottom 0.44 eV above r²SCAN's, whose gap is 4.86 eV with the supercell's settings. Unless it is said below, a deep level stays put while those edges move, so its depth changes by that edge's shift.", "The defect's levels aren't settled, since at a charge of +3 and +1 the whole cell rearranged. Started from the same rearrangement, the perfect supercell gains nothing that matters in PBEsol, so the rearrangement is the defect's own, and reaches too far for this cell.", "These further numbers aren't settled. States at a charge of +3 and +1 aren't counted, since the whole cell rearranged. If they are counted, then by r²SCAN's own states, at +3 and +1, (+3/+1) lies 2.09 eV above the valence-band top. The formation energy in mid-gap is then 2.93 eV, under the conditions of growth that favour the defect most.", "The remaining notes are on the crystal's structure and ground state.", "The crystal lies 9 meV per atom above another structure of this formula, one from Alexandria in space group P-3."], "on_the_method": {"known_error": "This sort of defect wasn't checked systematically, but donors' levels deeper than 0.1 eV were 0.4 eV from measured ones on average, and anion vacancies' 0.6 eV; formation energies were 0.5 eV off for Schottky and Frenkel pairs, nearly all in halides, and a like calculation of neutral oxygen vacancies was 0.8 eV off."}}, "run_times": {"this_property": ["Our DFT code, r²SCAN single point (12 atoms, 48 k-points): 8 s on 4 vCPUs (Intel Xeon).", "Our DFT code, HSE06 single point with band energies (12 atoms, 36 k-points, bands at 2 k-points): 37 s on 16 vCPUs (Intel Xeon).", "Our DFT code, r²SCAN single point with band energies (12 atoms, 100 k-points, bands at 4 k-points): 11 s on 4 vCPUs (Intel Xeon).", "Our DFT code, r²SCAN DFPT Γ-point phonons, permittivity and Born charges with their ground state (12 atoms, 48 k-points, further k-points of its own for the field's response): 26 s on 16 vCPUs (Intel Xeon).", "pydefect, finite-size charge corrections, 6 runs: 2 to 3 s each on 4 vCPUs, summing to 13 s.", "Its runs, timed or not, include those on the perfect crystal, and any on an element, but not those behind its hull of competing phases."]}}